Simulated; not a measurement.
{"material": "A free film of monoclinic (P2₁/c) HfO2 with (001) faces, 8 layers of cations thick, at its crystal's own lattice, with 2 × (H2O taken up) on each face of the cell", "series": ["A free film of monoclinic (P2₁/c) HfO2 with (001) faces, 8 layers of cations thick, at its crystal's own lattice, with both faces ended alike. What changes is the ending.", "A free film of monoclinic (P2₁/c) HfO2 with (001) faces, at its crystal's own lattice, with 2 × (H2O taken up) on each face of the cell. What changes is the thickness.", "A free film of a compound in the phase monoclinic (P2₁/c) with (001) faces, 8 layers of cations thick, at its crystal's own lattice, with 2 × (H2O taken up) on each face of the cell. What changes is the compound.", "A free film of HfO2 with faces that come from the fluorite cube's {100}, 8 layers of cations thick, at its crystal's own lattice, with 2 × (H2O taken up) on each face of the cell. What changes is the phase and its face."], "method": "Plane-wave PAW DFT in VASP 6.6.1, with static nuclei and a 600 eV cutoff, on a neutral periodic film of Hf16O36H8 with 14 Å of vacuum and a dipole correction. It was cut from the crystal's r²SCAN+rVV10 structure (indexed on a cell of 5.087, 5.183 and 5.249 Å at 90.0°, 99.3° and 90.0°), with a face of 5.087 × 5.183 Å at 90.0°. Energies are on a 2×2 k-mesh that is shifted off Γ. Levels are on a 2×2 one with Γ, which can miss a band's edge, and so are HSE06's energies, as differences from r²SCAN+rVV10's. One-shot HSE06 is HSE06's energy and levels on r²SCAN+rVV10's orbitals, without self-consistency. There is no vibrational energy, substrate or electrode. The learned potential PET-MAD, with an electrostatic term of ours, relaxed 556 arrangements of a face on 1 cut of the crystal, with the inside held, and then 48 whole films. It also relaxed 1 start made from the forms that like films take at another thickness or strain, in a smaller cell or in a like compound. With steps from PET-MAD, r²SCAN+rVV10 relaxed 3 structures, and this is the lowest that keeps the phase. The others ended +0.04 and +0.08 eV from it. No larger cell was searched, and no other phase unless this film or a like one fell into it. Every atom was free, with no symmetry. The other functionals' values are single points on that structure and on its crystal's. By our own marks, a film keeps its phase if at most a twentieth of its middle layers' bonds break, as few are new, and as vectors they lie within 0.42 Å of the crystal's on average. A bond that moves by over 1.2 Å counts as broken.", "known_errors": ["r²SCAN+rVV10's adsorption energies of water, with no vibrations, against 10 heats measured on oxides' powders: 39% off on average (our mark is 25%), and 10 are too large in size; the changes between them are 59% off (mark 50%), and 26 of 33 go the right way. This missed our marks.", "r²SCAN+rVV10's adsorption energies of water and ammonia, with no vibrations, against 6 from thermal desorption off single faces of TiO2 and MgO: 24% off on average (our mark is 25%), and 5 are too large in size; the changes between them are 40% off (mark 50%), and 6 of 6 go the right way. This met our marks.", "r²SCAN+rVV10's surface energies with water, against 7 measured on powders: 62% off on average (our mark is 25%), and 0 are too large in size; the changes between them are 92% off (mark 50%), and 13 of 17 go the right way. This missed our marks.", "The crystals' ionisation energies in HSE06, one-shot or self-consistent, against 9 from photoemission on oxides and GaN: 7% off on average (our mark is 10%), and 3 are too large in size; the changes between them are 71% off (mark 50%), and 24 of 27 go the right way. This missed our marks.", "A search with twice the effort, from another seed, found a lower form, by over 0.02 J/m², in 3 of 34 films with an ending or moved ions that keep their phase. The largest gain was 0.09 J/m², or 8% of their mean surface energy.", "The records give the forms so found, but a film with no such start may have missed as much.", "With hydrogen on the faces, the levels depend on which of several nearly tied arrangements is lowest. In 33 of our first 94 watered films with several forms, those within 0.1 eV of each other differed by over 0.5 eV in the vacuum's step, and by up to 1.9 eV, or 30% of an ionisation energy.", "In PBEsol, Quantum ESPRESSO's energies for each area differ from VASP's by 1.1% on average, in 82 of our bare films.", "On average over the 348 of our bare HfO2 films that had both, one-shot HSE06 differs from self-consistent HSE06 by 0.3% in the energy for each area, +0.05 eV (+0.6%) in the ionisation energy and +0.13 eV (+2.5%) in the gap.", "Another code, our DFT code, with its own PAW files, puts the polar, antipolar and tetragonal crystals' r²SCAN+rVV10 energies over the monoclinic's within 2.1 meV per cation of VASP's, and within 3.5%."], "thickness_at_the_crystal's_density_nm": 2.07, "r²SCAN+rVV10_phase": "Of the 70 bonds that its middle has as cut, it has broken 0, and it has made 0 new. As vectors they lie 0.01 Å from the crystal's. The coordination there is 6.7. So it keeps its phase.", "energies": {"about": "The film's energy over that of its crystal and the gases, for the area of its two faces, so it's their mean. The cell takes up 4 H2O, as free molecules at 0 K.", "surface_energy_J_per_m2": {"r²SCAN+rVV10": -0.036, "r²SCAN": -0.086, "PBEsol": -0.143, "LDA": -0.404, "one-shot HSE06": 0.034, "HSE06": 0.029}, "the_compound's_usual_phase": "monoclinic (P2₁/c)", "the_film's_energy_over_that_phase's_crystal_and_the_gases_meV_per_cation": {"r²SCAN+rVV10": -7.4, "r²SCAN": -17.6, "PBEsol": -29.3, "LDA": -83.2, "one-shot HSE06": 7.1, "HSE06": 6.0}, "coverage": "7.59 × (H2O taken up) per nm²", "energy_of_the_change_from_the_bare_film_eV": {"for": "each (H2O taken up)", "r²SCAN+rVV10": -1.707, "r²SCAN": -1.529, "PBEsol": -1.517, "LDA": -1.966, "one-shot HSE06": -1.305, "HSE06": -1.306, "methods_agree_on_the_sign": "yes"}}, "r²SCAN+rVV10_stress": {"about": "The film's stress beyond its crystal's, as the mean of its two faces. It's positive where a face would shrink, and x is along the cell's first axis.", "surface_stress_N_per_m": {"xx": 0.2, "yy": 1.47, "xy": 0.61}}, "levels_eV": {"the_top's_vacuum_over_the_bottom's": {"r²SCAN+rVV10": 0.0, "r²SCAN": 0.0, "PBEsol": 0.0, "LDA": 0.0, "HSE06": 0.0}, "about_the_edges": "Against the vacuum beside each face. The film's own edges are its last filled and first empty levels, wherever in the film they lie. The crystal's edges are those of the bulk, placed by the mean potential at the middle layers' cations, so they leave out surface states and confinement.", "the_film's_own_edges": {"r²SCAN+rVV10": {"top": {"ionisation_energy": 6.32, "electron_affinity": 1.71}, "bottom": {"ionisation_energy": 6.32, "electron_affinity": 1.71}, "gap": 4.61}, "one-shot HSE06": {"top": {"ionisation_energy": 7.06, "electron_affinity": 1.25}, "bottom": {"ionisation_energy": 7.06, "electron_affinity": 1.24}, "gap": 5.82}, "HSE06": {"top": {"ionisation_energy": 7.04, "electron_affinity": 1.32}, "bottom": {"ionisation_energy": 7.04, "electron_affinity": 1.32}, "gap": 5.72}}, "the_crystal's_edges": {"r²SCAN+rVV10": {"top": {"ionisation_energy": 6.29, "electron_affinity": 1.74}, "bottom": {"ionisation_energy": 6.29, "electron_affinity": 1.74}, "gap": 4.55}, "one-shot HSE06": {"top": {"ionisation_energy": 7.03, "electron_affinity": 1.27}, "bottom": {"ionisation_energy": 7.03, "electron_affinity": 1.27}, "gap": 5.76}, "HSE06": {"top": {"ionisation_energy": 7.0, "electron_affinity": 1.34}, "bottom": {"ionisation_energy": 7.0, "electron_affinity": 1.34}, "gap": 5.66}}, "change_in_the_crystal's_ionisation_energy_from_the_bare_film_as_the_faces'_mean": {"r²SCAN+rVV10": -1.46, "one-shot HSE06": -1.46, "HSE06": -1.47, "methods_agree_on_the_sign": "yes"}}, "r²SCAN+rVV10_structure": {"about": "Coordinations are Hoppe's effective ones, with their weighted bond lengths. An anion's charge is Bader's, with its hydrogens'. A face's anions are those down to 1.2 Å under its outer layer of cations.", "space_group_within_0.05_A": "P-1", "its_cut_leaves_two_like_faces": true, "the_crystal": {"coordination": 6.8, "bond_A": 2.125, "bader_charge_e": 2.65, "anions": ["4 O on 3 cations at 2.08 Å, -1.30 e", "4 O on 4 cations at 2.19 Å, -1.35 e"]}, "layers_of_cations_from_the_top": {"coordination": [6.7, 6.7, 6.8, 6.7, 6.7, 6.8, 6.7, 6.7], "bond_A": [2.131, 2.123, 2.125, 2.125, 2.125, 2.125, 2.123, 2.131], "bader_charge_e": [2.65, 2.65, 2.65, 2.65, 2.65, 2.65, 2.65, 2.65]}, "spacings_between_them_A": [2.617, 2.593, 2.594, 2.593, 2.594, 2.593, 2.617], "their_changes_from_the_crystal's_percent": [1.0, 0.1, 0.2, 0.1, 0.2, 0.1, 1.0], "each_face's_anions_and_any_foreign_ones_inside": {"top": ["1 O on 2 cations at 2.04 Å, -1.28 e", "1 O on 3 cations at 2.09 Å, -1.30 e", "1 O on 4 cations at 2.20 Å, -1.34 e", "2 OH on 2 cations at 2.17 Å, -0.70 e", "1 OH2 on 1 cation at 2.33 Å, +0.02 e"], "bottom": ["1 O on 2 cations at 2.04 Å, -1.28 e", "1 O on 3 cations at 2.09 Å, -1.30 e", "1 O on 4 cations at 2.20 Å, -1.34 e", "2 OH on 2 cations at 2.17 Å, -0.70 e", "1 OH2 on 1 cation at 2.33 Å, +0.02 e"]}, "cell_A": [[5.087, 0.0, 0.0], [0.0, 5.183, 0.0], [0.0, 0.0, 36.6]], "fractional_positions": {"O": "0.5651 0.7753 0.8081; 0.2521 0.2798 0.7847; 0.0864 0.7704 0.7770; 0.7649 0.1555 0.7625; 0.6414 0.6556 0.7363; 0.2967 0.2357 0.7159; 0.1993 0.7535 0.7088; 0.8504 0.3406 0.6902; 0.7317 0.8395 0.6648; 0.3825 0.2580 0.6446; 0.2831 0.7413 0.6387; 0.9323 0.1602 0.6189; 0.8154 0.6594 0.5938; 0.4660 0.2413 0.5737; 0.3659 0.7584 0.5680; 0.0169 0.3409 0.5479; 0.8985 0.8410 0.5230; 0.5497 0.2585 0.5027; 0.4494 0.7413 0.4973; 0.1005 0.1587 0.4770; 0.9822 0.6588 0.4521; 0.6331 0.2413 0.4320; 0.5331 0.7584 0.4263; 0.1837 0.3403 0.4062; 0.0667 0.8395 0.3811; 0.7160 0.2583 0.3613; 0.6166 0.7415 0.3554; 0.2674 0.1601 0.3352; 0.1487 0.6589 0.3098; 0.7998 0.2461 0.2912; 0.7024 0.7639 0.2841; 0.3578 0.3440 0.2637; 0.2342 0.8442 0.2375; 0.9127 0.2292 0.2230; 0.7470 0.7199 0.2153; 0.4339 0.2241 0.1919", "H": "0.1665 0.2370 0.8074; 0.4851 0.6045 0.8066; 0.7552 0.7519 0.8052; 0.8890 0.0146 0.7697; 0.1101 0.9851 0.2303; 0.2439 0.2476 0.1949; 0.5140 0.3949 0.1934; 0.8327 0.7628 0.1927", "Hf": "0.4009 0.9511 0.7542; 0.9943 0.4697 0.7431; 0.5094 0.5393 0.6831; 0.0736 0.0426 0.6712; 0.5896 0.9577 0.6122; 0.1583 0.4588 0.6004; 0.6738 0.5415 0.5414; 0.2417 0.0416 0.5295; 0.7574 0.9582 0.4705; 0.3252 0.4583 0.4587; 0.8408 0.5409 0.3996; 0.4094 0.0420 0.3878; 0.9255 0.9570 0.3288; 0.4897 0.4603 0.3169; 0.0049 0.5299 0.2569; 0.5982 0.0485 0.2458"}}, "run_times": ["a crystal's r²SCAN+rVV10 relaxation in VASP, with steps from PET-MAD (12 atoms): 473 s on 16 vCPUs (AMD EPYC).", "a search of the faces with the learned potential PET-MAD, 5 runs (48 to 60 atoms): 121 to 340 s each on 16 vCPUs (AMD EPYC, Intel Xeon).", "a film's r²SCAN+rVV10 relaxation in VASP, with steps from PET-MAD, 4 runs (48 to 60 atoms): 664 to 1,275 s each on 16 vCPUs (AMD EPYC, Intel Xeon).", "relaxations with the learned potential PET-MAD, 3 runs (48 to 60 atoms): 31 to 85 s each on 8 vCPUs (AMD EPYC).", "a film's single points in VASP, in r²SCAN+rVV10, r²SCAN, PBEsol and the LDA, with Bader's charges by critic2, 2 runs (48 to 60 atoms): 1,288 to 1,329 s each on 16 vCPUs (AMD EPYC, Intel Xeon).", "a film's one-shot HSE06 single point in VASP, after one in r²SCAN+rVV10, 2 runs (48 to 60 atoms): 692 to 852 s each on 16 vCPUs (Intel Xeon).", "a film's HSE06 single point in VASP, after one in r²SCAN+rVV10, 2 runs (48 to 60 atoms): 3,523 to 5,713 s each on 32 vCPUs (AMD EPYC).", "a crystal's single points in VASP, in r²SCAN+rVV10, r²SCAN, PBEsol and the LDA, with Bader's charges by critic2 (12 atoms): 188 s on 8 vCPUs (AMD EPYC).", "a crystal's one-shot HSE06 single point in VASP, after one in r²SCAN+rVV10, 2 runs (12 atoms): 135 to 137 s each on 8 vCPUs (AMD EPYC).", "a crystal's HSE06 single point in VASP, after one in r²SCAN+rVV10 (12 atoms): 495 s on 16 vCPUs (AMD EPYC).", "a crystal's single points in VASP, in r²SCAN+rVV10, r²SCAN, PBEsol and the LDA, with Bader's charges by critic2 (12 atoms): 176 s on 16 vCPUs (AMD EPYC).", "a crystal's HSE06 single point in VASP, after one in r²SCAN+rVV10 (12 atoms): 583 s on 32 vCPUs (AMD EPYC).", "a molecule's r²SCAN+rVV10 relaxation in VASP, and its single points in the other functionals (3 atoms): 457 s on 16 vCPUs (AMD EPYC)."]}